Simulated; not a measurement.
{"material": "Ru(0001) on SrHfO₃(001) (orthorhombic perovskite structure)", "family": "metal films on oxides and halides", "design": {"metal": "Ru(0001)", "substrate": "SrHfO3(001)"}, "interface": "Ru(0001) on SrHfO₃(001) (orthorhombic perovskite structure)", "metal_structure": "hcp", "model": "A clean film on a clean face, at 0 K. It is strained to a common cell with at least six of its atoms to a layer, and never to a smaller one or a multiple of that, even where the two lattices match, so it usually meets the face at many different sites. The work of adhesion is the work to part them, or twice the metal's surface energy if that is less. The contact angle follows from it by the Young–Dupré equation.", "method": "r²SCAN+rVV10 with PAW at 450 eV, in the DFT code. The learned potential PET-MAD searched for the face's reconstruction and the film's placing, and DFT relaxed the lowest that it found, with the ceramic's lower half held and the film's outer layers rigid. There is no dipole correction. Each material's crystal and surface energy, and an insulator's band edges, were calculated once beforehand, and aren't among this design's timed runs.", "check_against_measurements": {"summary": "The work of adhesion was compared with published wetting, mostly read at second hand (Harding 1970, Ogino 1973, Li 1992, Gladkikh 2015, and others). Nearly all is of liquid drops, whose works were divided by 0.78, the median ratio of the liquids' measured tensions to the calculated surface energies. On 46 pairs, changes were 0.73 J/m² off, against 0.84 for predicting none, but changes of substrate alone were no better than predicting none, and Fe, Co and Ni on silica came out about 1 J/m² too low. So the least change is supported only for a change of metal. A single contact angle, fitted to all pairs, does better, at 0.60. Pairs that reacted in the laboratory were left out, though some are allowed here, such as Ti on MgO. The angle was not scored, and the height and the barrier are unchecked. Three pairs that were found later, on Y₂O₃ and BaTiO₃, were missed by 0.4 to 0.6 J/m², and leave those figures nearly as they are. Only 16 of the listed crystals were compared, so the rest are unchecked, as are films of Sb, Bi and compounds.", "properties": {"work of adhesion": {"bar": "missed, with an error in a change of 0.73 J/m² where at most 0.45 was allowed, and 73% of signs right where 80% were needed", "least_change_taken_as_resolved": "0.8 J/m²"}}, "failed": {"a work of adhesion's change between two substrates": "an error in a change of 0.68 J/m², against a bar of 0.45 and 0.60 for predicting no change"}}, "work_of_adhesion_J_per_m2": 1.66, "work_to_part_J_per_m2": 1.66, "work_to_part_before_sides_relax_J_per_m2": 2.4, "work_to_part_by_PET_MAD_J_per_m2": 1.15, "given_back_as_sides_relax_J_per_m2": {"film": 0.08, "ceramic": 0.66}, "contact_angle_degrees": 119, "metal_surface_energy_J_per_m2": 3.24, "ceramic_surface_energy_mean_of_both_faces_J_per_m2": 1.63, "first_layer_above_highest_ceramic_atom_angstrom": 1.68, "first_layer_to_nearest_ceramic_atom": {"Ru–O": {"least_angstrom": 2.04, "mean_angstrom": 2.66, "film_atoms": 15, "film_atoms_near_the_least": 7, "near_means_within_angstrom": 0.35}, "Ru–Sr": {"least_angstrom": 3.12, "mean_angstrom": 3.59, "film_atoms": 15, "film_atoms_near_the_least": 5, "near_means_within_angstrom": 0.35}, "Ru–Hf": {"least_angstrom": 2.93, "mean_angstrom": 3.52, "film_atoms": 15, "film_atoms_near_the_least": 5, "near_means_within_angstrom": 0.35}}, "in_the_top_angstrom_of_a_cell_of_the_bare_face": "4 O, 2 Sr and 2 Hf", "area_angstrom2": 94.1, "film_principal_strains": [0.0589, -0.0584], "angle_as_laid_between_film_shortest_in_plane_bond_and_face_shortest_repeat_degrees": 25.1, "k_mesh": [3, 2, 1], "electron_barrier_with_HSE06_edges_eV": 2.12, "ceramic_HSE06_gap_on_its_mesh_eV": 5.88, "barrier_range_over_the_middle_atoms_eV": 0.41, "barrier_definition": "The bulk's HSE06 conduction edge, lined up on the electrostatic potential at the slab's middle atoms, less the slab's r²SCAN+rVV10 Fermi level. The range is the span of those atoms' line-ups. That span is between single sites of a thin, relaxed slab, and isn't the mean's error. In 173 test designs the innermost atoms alone moved the mean by at most about 0.25 eV.", "bulk_HSE06_and_r2SCAN_edges_seconds_on_16_CPUs": 79, "crystals": ["SrHfO₃ is indexed in Pnma, with a = 5.781 Å, b = 8.139 Å, c = 5.754 Å, as DFT relaxed it. It started from the Materials Project's entry mp-3378, which PET-MAD relaxed first."], "structure_relaxed_by_PET_MAD": {"cell_angstrom": [[0.0, 8.139, 0.0], [-11.562, 0.0, 0.0], [0.0, 0.0, 29.853]], "elements": ["O", "O", "O", "O", "O", "O", "Sr", "Sr", "Hf", "Hf", "Hf", "Hf", "Sr", "Sr", "O", "O", "O", "O", "O", "O", "O", "O", "O", "O", "O", "O", "Sr", "Sr", "Hf", "Hf", "Hf", "Hf", "Sr", "Sr", "O", "O", "O", "O", "O", "O", "O", "O", "O", "O", "O", "O", "Sr", "Sr", "Hf", "Hf", "Hf", "Hf", "Sr", "Sr", "O", "O", "O", "O", "O", "O", "O", "O", "O", "O", "O", "O", "Sr", "Sr", "Hf", "Hf", "Hf", "Hf", "Sr", "Sr", "O", "O", "O", "O", "O", "O", "Ru", "Ru", "Ru", "Ru", "Ru", "Ru", "Ru", "Ru", "Ru", "Ru", "Ru", "Ru", "Ru", "Ru", "Ru", "Ru", "Ru", "Ru", "Ru", "Ru", "Ru", "Ru", "Ru", "Ru", "Ru", "Ru", "Ru", "Ru", "Ru", "Ru", "Ru", "Ru", "Ru", "Ru", "Ru", "Ru", "Ru", "Ru", "Ru", "Ru", "Ru", "Ru", "Ru", "Ru", "Ru", "Ru", "Ru", "Ru", "Ru", "Ru", "Ru", "Ru", "Ru", "Ru", "Ru", "Ru", "Ru", "Ru", "Ru", "Ru"], "positions_angstrom": [[-1.899, 8.093, 5.5], [-7.68, 8.093, 5.5], [-1.899, 4.115, 5.5], [-7.68, 4.115, 5.5], [-11.361, 2.034, 6.038], [-5.58, 2.034, 6.038], [-3.05, 6.104, 6.349], [-8.831, 6.104, 6.349], [-6.023, 0.048, 6.476], [-0.242, 0.048, 6.476], [-6.023, 4.021, 6.476], [-0.242, 4.021, 6.476], [-3.032, 2.035, 6.189], [-8.813, 2.035, 6.189], [-5.636, 6.104, 6.472], [-11.417, 6.104, 6.472], [-4.126, 3.899, 7.608], [-9.907, 3.899, 7.608], [-4.126, 0.17, 7.608], [-9.907, 0.17, 7.608], [-1.138, 0.25, 8.194], [-6.919, 0.25, 8.194], [-1.138, 3.819, 8.194], [-6.919, 3.819, 8.194], [-2.735, 6.104, 8.876], [-8.516, 6.104, 8.876], [-5.62, 2.034, 9.342], [-11.401, 2.034, 9.342], [-2.946, 8.123, 9.261], [-8.727, 8.123, 9.261], [-2.946, 4.086, 9.261], [-8.727, 4.086, 9.261], [-0.151, 6.104, 9.324], [-5.932, 6.104, 9.324], [-2.991, 2.035, 9.632], [-8.772, 2.035, 9.632], [-4.524, 4.371, 10.546], [-10.305, 4.371, 10.546], [-4.524, 7.838, 10.546], [-10.305, 7.838, 10.546], [-1.65, 7.881, 10.979], [-7.44, 7.932, 10.97], [-1.653, 4.324, 10.98], [-7.443, 4.277, 10.973], [-0.042, 2.035, 11.864], [-5.75, 2.037, 11.877], [-3.042, 6.104, 12.171], [-8.801, 6.106, 12.102], [-5.788, 8.132, 12.186], [-0.034, 8.13, 12.191], [-5.79, 4.081, 12.19], [-0.037, 4.079, 12.191], [-2.808, 2.044, 12.231], [-8.548, 2.04, 12.137], [-5.806, 6.106, 12.51], [-11.409, 6.104, 12.51], [-4.055, 3.968, 13.35], [-9.891, 3.804, 13.464], [-4.04, 0.098, 13.337], [-9.874, 0.259, 13.44], [-1.138, 0.172, 13.929], [-7.009, 0.313, 13.886], [-1.148, 3.899, 13.924], [-7.021, 3.759, 13.888], [-2.667, 6.11, 14.737], [-8.457, 6.103, 14.601], [-5.621, 2.041, 15.063], [0.056, 2.036, 15.107], [-2.93, -0.007, 15.081], [-8.696, -0.009, 15.03], [-2.934, 4.092, 15.098], [-8.705, 4.086, 15.044], [-0.117, 6.096, 14.979], [-5.894, 6.117, 15.005], [-2.944, 2.038, 14.976], [-8.906, 2.024, 15.534], [-4.73, 4.276, 15.946], [-10.309, 4.507, 16.285], [-4.738, 7.972, 15.924], [-10.304, 7.682, 16.246], [-18.304, 8.667, 18.02], [-20.446, 10.059, 17.78], [-11.488, 7.826, 17.934], [-13.665, 9.133, 17.957], [-15.972, 10.258, 18.075], [-18.275, 11.405, 18.042], [-20.476, 12.738, 17.883], [-11.387, 10.488, 18.189], [-13.597, 11.787, 17.98], [-16.016, 12.908, 17.919], [-18.355, 14.095, 18.06], [-20.482, 7.312, 17.836], [-11.42, 13.188, 18.03], [-13.664, 14.51, 17.92], [-15.995, 7.597, 17.905], [-16.743, 8.876, 20.069], [-19.084, 9.984, 20.048], [-21.32, 8.579, 19.912], [-12.233, 9.166, 20.093], [-14.412, 10.493, 20.112], [-16.724, 11.638, 20.085], [-19.076, 12.709, 20.105], [-21.27, 11.252, 20.029], [-12.19, 11.978, 20.124], [-14.455, 13.184, 20.022], [-16.725, 14.33, 20.022], [-19.098, 7.282, 20.094], [-21.33, 13.947, 20.047], [-12.22, 14.65, 20.022], [-14.455, 7.742, 20.022], [-18.284, 8.653, 22.226], [-20.597, 9.738, 22.226], [-11.347, 8.11, 22.226], [-13.66, 9.195, 22.226], [-15.972, 10.281, 22.226], [-18.284, 11.366, 22.226], [-20.597, 12.451, 22.226], [-11.347, 10.823, 22.226], [-13.66, 11.908, 22.226], [-15.972, 12.994, 22.226], [-18.284, 14.079, 22.226], [-20.597, 7.025, 22.226], [-11.347, 13.536, 22.226], [-13.66, 14.622, 22.226], [-15.972, 7.568, 22.226], [-16.743, 8.834, 24.354], [-19.055, 9.919, 24.354], [-21.368, 8.291, 24.354], [-12.118, 9.376, 24.354], [-14.43, 10.462, 24.354], [-16.743, 11.547, 24.354], [-19.055, 12.632, 24.354], [-21.368, 11.004, 24.354], [-12.118, 12.089, 24.354], [-14.43, 13.175, 24.354], [-16.743, 14.26, 24.354], [-19.055, 7.206, 24.354], [-21.368, 13.717, 24.354], [-12.118, 14.802, 24.354], [-14.43, 7.748, 24.354]]}, "structure_relaxed_by_DFT": {"cell_angstrom": [[0.0, 8.139, 0.0], [-11.562, 0.0, 0.0], [0.0, 0.0, 29.853]], "elements": ["O", "O", "O", "O", "O", "O", "Sr", "Sr", "Hf", "Hf", "Hf", "Hf", "Sr", "Sr", "O", "O", "O", "O", "O", "O", "O", "O", "O", "O", "O", "O", "Sr", "Sr", "Hf", "Hf", "Hf", "Hf", "Sr", "Sr", "O", "O", "O", "O", "O", "O", "O", "O", "O", "O", "O", "O", "Sr", "Sr", "Hf", "Hf", "Hf", "Hf", "Sr", "Sr", "O", "O", "O", "O", "O", "O", "O", "O", "O", "O", "O", "O", "Sr", "Sr", "Hf", "Hf", "Hf", "Hf", "Sr", "Sr", "O", "O", "O", "O", "O", "O", "Ru", "Ru", "Ru", "Ru", "Ru", "Ru", "Ru", "Ru", "Ru", "Ru", "Ru", "Ru", "Ru", "Ru", "Ru", "Ru", "Ru", "Ru", "Ru", "Ru", "Ru", "Ru", "Ru", "Ru", "Ru", "Ru", "Ru", "Ru", "Ru", "Ru", "Ru", "Ru", "Ru", "Ru", "Ru", "Ru", "Ru", "Ru", "Ru", "Ru", "Ru", "Ru", "Ru", "Ru", "Ru", "Ru", "Ru", "Ru", "Ru", "Ru", "Ru", "Ru", "Ru", "Ru", "Ru", "Ru", "Ru", "Ru", "Ru", "Ru"], "positions_angstrom": [[-1.899, 8.093, 5.5], [-7.68, 8.093, 5.5], [-1.899, 4.115, 5.5], [-7.68, 4.115, 5.5], [-11.361, 2.034, 6.038], [-5.58, 2.034, 6.038], [-3.05, 6.104, 6.349], [-8.831, 6.104, 6.349], [-6.023, 0.048, 6.476], [-0.242, 0.048, 6.476], [-6.023, 4.021, 6.476], [-0.242, 4.021, 6.476], [-3.032, 2.035, 6.189], [-8.813, 2.035, 6.189], [-5.636, 6.104, 6.472], [-11.417, 6.104, 6.472], [-4.126, 3.899, 7.608], [-9.907, 3.899, 7.608], [-4.126, 0.17, 7.608], [-9.907, 0.17, 7.608], [-1.138, 0.25, 8.194], [-6.919, 0.25, 8.194], [-1.138, 3.819, 8.194], [-6.919, 3.819, 8.194], [-2.735, 6.104, 8.876], [-8.516, 6.104, 8.876], [-5.62, 2.034, 9.342], [-11.401, 2.034, 9.342], [-2.946, 8.123, 9.261], [-8.727, 8.123, 9.261], [-2.946, 4.086, 9.261], [-8.727, 4.086, 9.261], [-0.151, 6.104, 9.324], [-5.932, 6.104, 9.324], [-2.991, 2.035, 9.632], [-8.772, 2.035, 9.632], [-4.524, 4.371, 10.546], [-10.305, 4.371, 10.546], [-4.524, 7.838, 10.546], [-10.305, 7.838, 10.546], [-1.653, 7.864, 10.953], [-7.443, 7.92, 10.946], [-1.656, 4.328, 10.957], [-7.445, 4.277, 10.948], [-0.062, 2.027, 11.85], [-5.764, 2.029, 11.858], [-3.045, 6.09, 12.183], [-8.797, 6.098, 12.105], [-5.793, 8.12, 12.176], [-0.038, 8.118, 12.173], [-5.792, 4.074, 12.184], [-0.042, 4.074, 12.179], [-2.807, 2.039, 12.248], [-8.53, 2.032, 12.145], [-5.831, 6.097, 12.484], [-11.423, 6.095, 12.49], [-4.089, 3.958, 13.356], [-9.903, 3.787, 13.438], [-4.061, 0.084, 13.325], [-9.878, 0.255, 13.407], [-1.162, 0.153, 13.891], [-7.012, 0.307, 13.855], [-1.172, 3.886, 13.891], [-7.037, 3.742, 13.86], [-2.704, 6.092, 14.737], [-8.473, 6.084, 14.594], [-5.598, 2.029, 14.981], [0.099, 2.005, 15.002], [-2.941, -0.019, 15.067], [-8.698, -0.02, 15.002], [-2.918, 4.064, 15.119], [-8.717, 4.067, 15.021], [-0.131, 6.094, 14.953], [-5.868, 6.082, 14.986], [-2.963, 2.016, 14.959], [-8.914, 2.009, 15.486], [-4.733, 4.203, 15.966], [-10.346, 4.457, 16.254], [-4.756, 7.984, 15.913], [-10.324, 7.704, 16.167], [-18.316, 8.684, 17.973], [-20.489, 10.007, 17.786], [-11.401, 8.019, 17.912], [-13.628, 9.258, 17.91], [-15.947, 10.357, 18.014], [-18.286, 11.41, 17.988], [-20.524, 12.674, 17.9], [-11.418, 10.718, 18.063], [-13.604, 11.952, 17.936], [-16.015, 12.983, 17.912], [-18.372, 14.1, 18.012], [-20.535, 7.271, 17.856], [-11.372, 13.378, 18.006], [-13.639, 14.652, 17.894], [-15.985, 7.652, 17.896], [-16.729, 8.948, 19.998], [-19.065, 10.015, 19.986], [-21.332, 8.493, 19.98], [-12.172, 9.368, 20.017], [-14.4, 10.591, 20.051], [-16.728, 11.684, 20.016], [-19.066, 12.733, 20.052], [-21.308, 11.193, 20.016], [-12.153, 12.127, 20.057], [-14.424, 13.292, 20.001], [-16.73, 14.391, 19.99], [-19.075, 7.314, 20.033], [-21.334, 13.914, 20.029], [-12.17, 14.823, 19.988], [-14.42, 7.862, 19.981], [-18.275, 8.724, 22.138], [-20.587, 9.81, 22.138], [-11.338, 8.182, 22.138], [-13.65, 9.267, 22.138], [-15.962, 10.352, 22.138], [-18.275, 11.438, 22.138], [-20.587, 12.523, 22.138], [-11.338, 10.895, 22.138], [-13.65, 11.98, 22.138], [-15.962, 13.066, 22.138], [-18.275, 14.151, 22.138], [-20.587, 7.097, 22.138], [-11.338, 13.608, 22.138], [-13.65, 14.693, 22.138], [-15.962, 7.639, 22.138], [-16.733, 8.905, 24.266], [-19.046, 9.991, 24.266], [-21.358, 8.363, 24.266], [-12.108, 9.448, 24.266], [-14.421, 10.533, 24.266], [-16.733, 11.618, 24.266], [-19.046, 12.704, 24.266], [-21.358, 11.076, 24.266], [-12.108, 12.161, 24.266], [-14.421, 13.246, 24.266], [-16.733, 14.332, 24.266], [-19.046, 7.278, 24.266], [-21.358, 13.789, 24.266], [-12.108, 14.874, 24.266], [-14.421, 7.82, 24.266]]}, "notes_on_the_results": {"warnings": ["The ceramic's top, from which the height is taken, is at its highest O, and 0.28 Å above the bare face's. Of the atoms in its outer 1 Å, 2 of 8 O have risen by 0.19 to 0.28 Å, 1 of 4 Hf has risen by 0.13 Å, 3 of 8 O have sunk by 0.26 to 0.47 Å and 4 of 4 Sr have sunk by 0.13 to 0.32 Å. The rest have kept their heights within 0.1 Å."]}, "run_times": ["search of a film's placings with PET-MAD (140 atoms): 100 s on 16 vCPUs (AMD EPYC).", "r²SCAN+rVV10 relaxation of a slab, 5 runs (60 to 140 atoms): 59 to 906 s each on 16 vCPUs (AMD EPYC, Intel Xeon).", "r²SCAN+rVV10 levels of a slab (140 atoms): 107 s on 16 vCPUs (AMD EPYC)."]}